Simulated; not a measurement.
{"formula": "Hf3AlN", "space_group": "Cmcm", "property": "vacancy", "of": {"defect": "Al vacancy", "charge": 0}, "method": {"name": "r²SCAN supercell, relaxed in a fixed cell", "program": "dft", "known_error": "In 25 pure metals the vacancy's energy was 0.3 eV from the measured one on average and up to 1.1 eV off; no alloy or metallic compound was checked, and of magnetic compounds only two oxides, whose O vacancies were 0.3 and 0.9 eV too high."}, "notes": ["It is in a supercell of 60 atoms that repeats every 9.9 Å.", "Its cell was run without spin, so no moment was looked for.", "In the compound the chemical potential of Al is at most its element's, and wherever it is lower, the vacancy costs less by as much.", "The values leave out spin–orbit coupling."], "structure": {"cell": {"a": 3.308, "b": 11.345, "c": 8.856}, "sites": [["Hf", "4c", 0, 0.0434, 0.25], ["Hf", "8f", 0, 0.3714, 0.0421], ["Al", "4c", 0, 0.7468, 0.25], ["N", "4a", 0, 0, 0]], "relaxed_in": "r²SCAN", "starting_structure": "a calculated one from the Materials Project"}, "values": {"formation_energy_with_its_atom_put_in_its_element_eV": 3.05, "the_same_with_no_atom_moved_eV": 3.21, "element_as": "fcc Al (space group Fm-3m)", "change_of_net_moment_muB": null}, "ground_state": {"method": "r²SCAN", "program": "dft", "energy_above_hull_meV_per_atom": 0, "magnetic_order": "none"}, "notes_on_the_results": {"notes": ["Relaxing moves the nearest atoms: 9 Hf by between 0.06 Å inwards and 0.10 Å outwards; 2 Al by 0.06 Å outwards.", "A learned potential (PET-OMat) gave DFT its first guess, and found no other low minimum by pushing the atoms around this vacancy."]}, "run_times": {"this_property": ["The learned potential PET-OMat, relaxations of a supercell with a vacancy (59 atoms, 1 defect position): 47 s on 16 vCPUs (AMD EPYC).", "r²SCAN relaxation in a fixed cell, 2 runs (16 k-points): 63 s (60 atoms, 4 steps) and 80 s (59 atoms, 5 steps) on 16 vCPUs (AMD EPYC).", "r²SCAN single point, 2 runs (10 atoms): 7 s (96 k-points) and 23 s (864 k-points) on 4 vCPUs (AMD EPYC 9R45).", "r²SCAN single point, 2 runs (59 atoms): 39 s (16 k-points) and 3.5 min (144 k-points) on 16 vCPUs (AMD EPYC).", "Together these used 2.0 vCPU-hours.", "Its runs, timed or not, include those on the perfect crystal, but not any shared ones behind its element's energy."]}}